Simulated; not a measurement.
{"formula": "Zr6PtSi2", "space_group": "P-62m", "property": "orbital make-up of the electronic states", "method": {"name": "r²SCAN, with Löwdin's projections of the states", "program": "our DFT code", "known_error": "In our tests on 61 crystals, our DFT code and VASP agreed within 0.05 eV on a centre and 1 point on a share nine times in ten, but another choice of orbitals often changes a share by 10 to 60% of itself, and typically moves a centre by 0.1 eV, or by 0.3 for an early metal's d and 0.7 for a metal's p."}, "notes": ["Our DFT code projects the states on free atoms' orbitals, made orthogonal by Löwdin's method, and our own script averages over energy, so counts and shares are approximate.", "A shell's centre is the mean energy of the middle 80% of its filled states, over all its element's atoms, and its marks are the means around their 10% and 90% points. Its count includes its share of the bonds, so a formally empty shell has one too.", "Energies are from the Fermi level, and states are counted down to −12 eV, or −17 for Zr 4d and Si 3p. A shell may have gaps between its marks, so its centre is a mean and needn't be a level. Weight in a distant band can pull a mark far out, and the centre too.", "Densities of states are of both spins, and are converged to about 5%, except beside narrow peaks and in dips. Those at the Fermi level are averaged over about 0.1 eV, so beside a steep edge they take in its tail.", "The rest of the states lies in shells that aren't named, such as most elements' outer s, or in no orbital, as between the atoms. Most metals' empty p shells aren't projected on, so their neighbours' counts and shares take in part of that weight.", "These states are calculated without spin–orbit coupling, which would split Pt 5d."], "structure": {"cell": {"a": 7.583, "c": 3.623}, "sites": [["Zr", "3f", 0.4122, 0, 0], ["Zr", "3g", 0.7361, 0, 0.5], ["Pt", "1a", 0, 0, 0], ["Si", "2d", "1/3", "2/3", 0.5]], "relaxed_in": "r²SCAN", "starting_structure": "a calculated one from the Alexandria database"}, "values": {"filled_shells": {"Zr 4d": {"electrons_per_atom": 3.1, "centre_eV": -1.64, "lower_mark_eV": -4.8, "upper_mark_eV": -0.2}, "Pt 5d": {"electrons_per_atom": 8.7, "centre_eV": -4.41, "lower_mark_eV": -4.8, "upper_mark_eV": -3.2}, "Si 3p": {"electrons_per_atom": 3.1, "centre_eV": -2.52, "lower_mark_eV": -3.9, "upper_mark_eV": -0.8}}, "states_at_the_fermi_level_per_eV_per_atom": 0.86, "mean_states_per_eV_per_atom_in_ranges_from_the_fermi_level": {"−1.5 to 0 eV": 1.03, "−0.3 to 0 eV": 1.17, "0 to 0.3 eV": 0.73, "0 to 1.5 eV": 0.59}, "shares_at_the_fermi_level_percent": {"Zr 4d": 79, "Si 3p": 4, "Pt 5d": 3, "the rest": 14}, "states_at_the_fermi_level_per_eV_per_atom_of_its_element": {"Zr 4d": 1.02, "Pt 5d": 0.21, "Si 3p": 0.14}}, "ground_state": {"method": "r²SCAN", "program": "our DFT code", "energy_above_hull_meV_per_atom": 78, "magnetic_order": "none"}, "notes_on_the_results": {"notes": ["Within 1.5 eV of the Fermi level the density of states, per eV and atom and averaged over about 0.1 eV, is highest (1.43) at −0.70 eV. It stays above half of that from −1.33 to +0.23 eV. Within 1.5 eV of the Fermi level it is lowest (0.33) at −1.45 eV."]}, "run_times": {"this_property": ["Our DFT code, r²SCAN single point with density of states (9 atoms, 360 k-points, 1,800-point k-mesh for the density of states): 23 s on 16 vCPUs (Intel Xeon)."]}}